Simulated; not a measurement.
{"formula": "Ca3In2As4", "space_group": "Pnnm", "property": "Bader charges", "method": {"name": "r²SCAN+rVV10, with Bader's analysis of the density", "program": "our DFT code", "known_error": "In our tests on over 100 crystals, our DFT code's and VASP's mean charges of an element differed by 0.01 e in the median, and by about 0.3 e at most, in perchlorates, where our DFT code's match a calculation with all the electrons."}, "notes": ["Sites are numbered by element in the order of the structure's list, and are given only where an element's atoms differ by 0.05 e or more.", "A Bader charge is not an oxidation state: in a salt it's usually smaller, and in an alloy it also counts how the atoms share the space.", "Our own script averages the atoms' charges, and gives any maximum of the density on a bond between two like atoms of a non-metal or metalloid to those atoms."], "caution": "The crystal's structure or ground state is in some doubt; see the notes after the results.", "values": {"mean_charges_e": {"Ca": 1.44, "In": 0.69, "As": -1.42}, "charges_of_unlike_sites_e": {"As1": -1.46, "As2": -1.39}, "mean_basin_volumes_Å3": {"Ca": 14.4, "In": 22.1, "As": 35.5}}, "structure": {"cell": {"a": 6.605, "b": 16.095, "c": 4.314}, "sites": [["Ca", "2a", 0, 0, 0], ["Ca", "4g", 0.278, 0.1954, 0], ["In", "4g", 0.14, 0.4117, 0], ["As", "4g", 0.2287, 0.827, 0], ["As", "4g", 0.2576, 0.5708, 0]], "relaxed_in": "r²SCAN+rVV10", "starting_structure": "a calculated one from the Materials Project"}, "ground_state": {"method": "r²SCAN+rVV10", "program": "our DFT code", "energy_above_hull_meV_per_atom": 0, "magnetic_order": "none"}, "notes_on_the_results": {"notes": ["The remaining notes are on the crystal's structure and ground state.", "Learned potentials relaxed some other structures of this formula and put them higher, and DFT didn't calculate them, so one may still be lower.", "At its size, the gap in r²SCAN+rVV10 is typically 20 to 40% too narrow, by our tests, and can be under half the real one."]}, "run_times": {"this_property": ["Our DFT code, r²SCAN+rVV10 single point with Bader charges (18 atoms, 84 k-points): 9 s on 16 vCPUs (AMD EPYC)."]}}